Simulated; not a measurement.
{"formula": "NH4Ga(NH3)F4", "space_group": "C2/m", "property": "relaxed structure and formation energy", "method": {"name": "r²SCAN+rVV10", "program": "dft", "known_error": "On molecular and organic crystals with hydrogen in our tests, none with a Hubbard U, it put 14 formation energies 0.1 eV per atom below their measured enthalpies, and made volumes 5% too small, on average. Its competing phases and elements may have used any of our builds. Put on one zero, their energies agreed within 0.13 meV per atom in nine of ten, but about one magnetic run in fifty ended in another state."}, "notes": ["The hull is built from a list of measured and predicted phases of these elements, in the same method. Most of those were relaxed by a learned potential and then loosely by DFT, which in a few left the potential's cell as it was.", "The formation energy leaves out zero-point energy, which matters with so much hydrogen, and in our tests those of compounds rich in N–H bonds lay 0.06 to 0.19 eV per atom below their measured enthalpies.", "A label such as Ga1 counts that element's sites, in the structure's order.", "Our list of phases has no other structure of this formula, so none was compared.", "The gap in r²SCAN+rVV10 is typically 20 to 30% too narrow, by our tests."], "structure": {"cell": {"a": 10.139, "b": 6.488, "c": 7.386, "beta": 115.85}, "sites": [["Ga", "2a", 0, 0, 0], ["Ga", "2c", 0, 0, 0.5], ["N", "4i", 0.2115, 0, 0.0472], ["N", "4i", 0.376, 0, 0.6507], ["H", "4i", 0.2214, 0, 0.916], ["H", "4i", 0.4045, 0, 0.5351], ["H", "4i", 0.4636, 0, 0.7898], ["H", "8j", 0.1868, 0.3731, 0.3589], ["H", "8j", 0.2353, 0.3741, 0.8701], ["F", "4g", 0, 0.2862, 0], ["F", "4i", 0.0777, 0, 0.3018], ["F", "8j", 0.1355, 0.2061, 0.6455]], "relaxed_in": "r²SCAN+rVV10", "before_relaxation": {"source": "a calculated one from the Materials Project", "space_group": "C2/m", "cell": {"a": 10.716, "b": 6.852, "c": 7.577, "beta": 119.18}, "sites": [["Ga", "2a", 0, 0, 0], ["Ga", "2c", 0, 0, 0.5], ["N", "4i", 0.2085, 0, 0.0619], ["N", "4i", 0.3683, 0, 0.6492], ["H", "4i", 0.2083, 0, 0.9266], ["H", "4i", 0.3634, 0, 0.5113], ["H", "4i", 0.4711, 0, 0.7665], ["H", "8j", 0.1843, 0.3796, 0.3365], ["H", "8j", 0.2374, 0.3785, 0.8565], ["F", "4g", 0, 0.2757, 0], ["F", "4i", 0.0693, 0, 0.3025], ["F", "8j", 0.1403, 0.197, 0.6498]]}}, "values": {"formation_energy_eV_per_atom": -1.411, "energy_above_hull_meV_per_atom": 5, "cohesive_energy_eV_per_atom": 3.73, "band_gap_eV": 6.01, "gap_is_direct": false, "least_direct_gap_eV": 6.16, "density_g_per_cm3": 2.75, "volume_Å3_per_atom": 7.81, "magnetic_order": "none", "dimensions_of_bonding": 1, "is_polar": false, "nearest_neighbours_Å": {"N–H": 1.01, "Ga–F": 1.86, "H–F": 1.87}, "neighbours": {"Ga1": "4 F (2 at 1.86 and 2 at 2.01 Å) and 2 N at 2.02 Å [GaF₄N₂ octahedron, angles 86 to 94°]", "Ga2": "6 F (4 at 1.88 and 2 at 1.94 Å) [GaF₆ octahedron]", "N1": "3 H at 1.02 Å and 1 Ga at 2.02 Å", "N2": "4 H (1 at 1.01 and 3 at 1.02 Å)", "H1": "1 N at 1.02 Å, facing 2 F at 2.24 Å (N–H···F 134°)", "H2": "1 N at 1.01 Å, facing 2 F at 2.26 Å (N–H···F 117°)", "H3": "1 N at 1.02 Å, facing 2 F at 1.99 Å (N–H···F 124°)", "H4 and H5": "1 N at 1.02 Å, facing 1 F at 1.87 to 1.89 Å (N–H···F 142 to 159°)", "F1": "1 Ga at 1.86 Å", "F2": "2 Ga at 1.94 and 2.01 Å (138° apart)", "F3": "2 H at 1.87 and 1.89 Å (bonded to other atoms) and 1 Ga at 1.88 Å"}, "shortest_distances_of_other_pairs_Å": {"Ga–Ga": 3.69}, "lowest_mixture_of_other_formulas": [{"formula": "NH4GaF4", "space_group": "P4_2/mbc", "share_of_atoms": 0.476, "formation_energy_eV_per_atom": -1.795, "structure_is_by_analogy": true}, {"formula": "Ga(NH3)3F3", "space_group": "P2_1/c", "share_of_atoms": 0.381, "formation_energy_eV_per_atom": -1.111, "structure_is_from": "the Materials Project"}, {"formula": "NH4F", "space_group": "P-43m", "share_of_atoms": 0.143, "formation_energy_eV_per_atom": -0.962, "structure_is_from": "our own calculations"}], "energy_above_that_mixture_meV_per_atom": 5}, "notes_on_the_results": {"notes": ["DFT reaches this structure both by itself and after a learned potential has taken the relaxation's first steps. No distortion of lower symmetry was looked for, except any that an order of spins or orbitals brings, so the crystal may be unstable against one.", "Through its 2 N and 4 F, Ga1 shares corners with 2 Ga (Ga–F–Ga 138°). Through its 6 F, Ga2 shares corners with 2 Ga (Ga–F–Ga 138°).", "The strongest bonds, judged by their lengths, form chains and separate NH₄ groups, and the shortest contact between those is H–F at 1.87 Å. That joins two of one kind of part, and not parts of different kinds. Between atoms other than H it is N–F at 2.71 Å.", "The formation energy is relative to α-Ga, N₂ molecules, H₂ molecules and F₂ molecules.", "The NH₄F in the mixture lies 11 meV per atom below a measured form, which is in space group P6_3mc (COD 2107259).", "No moments survive from a start with parallel spins.", "The band gap is indirect, from the zone-boundary point k = (0.5, 0.5, 0) to Γ. The least direct gap lies at Γ. Here k is in the reciprocal axes of the conventional cell."]}, "run_times": {"relaxation_and_ground_state": ["r²SCAN+rVV10 single point, 2 runs (28 atoms, 45 k-points, spin-polarised): 7 to 8 s each on 16 vCPUs (AMD EPYC).", "r²SCAN+rVV10 relaxation, 4 runs (28 atoms): from 8 s (3×3×3 k-mesh, 7 steps) to 16 s (45 k-points, 10 steps) on 16 vCPUs (AMD EPYC), summing to 45 s.", "r²SCAN+rVV10 single point with band energies, 3 runs (28 atoms, 45 k-points): from 6 s (bands at 15 k-points) to 10 s (bands at 106 k-points) on 16 vCPUs (AMD EPYC), summing to 23 s.", "Together these used 22 vCPU-minutes."]}}